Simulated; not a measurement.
{"fragment": "NbI5", "formula": "NbI5", "covered_by": "H*, 15 in the cell, or 9.8 a nm²", "face": "NbSi₂(10-12)", "about": "Part of a network of reactions for the thermal atomic layer deposition of NbSi2 on itself. The slab was cut from the crystal at rev-vdW-DF2's lattice (a = 4.810, c = 6.607 Å), and is 7.6 Å thick, with its lowest 52% of atoms held and Si outermost. In rev-vdW-DF2 it had the lowest surface energy, by only 1 to 3%, of 24 endings of 6 low-index faces that aren't polar, each in its smallest cell, at chemical potentials midway between those of the film's equilibria with its two neighbouring solids. In rev-vdW-DF2's tests of this slab with Cl, CO and an adatom, a finer k-mesh than the energies' moved an energy of adsorption by up to 0.006 eV (0.5%), a wider cell (where the site was the same) by 0.01 eV (1.0%), and more held layers by 0.03 eV (2.5%), where the percentages are of those energies' mean size.", "method": "Plane-wave PAW DFT in our DFT code. rev-vdW-DF2 made the structures and vibrations, from starts that learned potentials proposed, and r²SCAN+rVV10, optB88-vdW and RPBE are single points on those structures. optB88-vdW is close kin to rev-vdW-DF2, so their agreement shows little. RPBE has no dispersion, so it binds large fragments too weakly, to the slab and to each other. A star marks what is adsorbed. Energies are electronic, with no zero-point energy unless they say so. PET-MAD ran with D3 dispersion. The slab is Nb27Si60, with its lowest 45 atoms held, in a cell of 1.53 nm² by 27.5 Å, with a dipole correction. Its k-mesh is 2×2 shifted for structures and 3×3 shifted for energies, which are extrapolated from a Gaussian smearing of 0.2 eV. Each energy had a search for lower electronic states. rev-vdW-DF2's also tested for a magnet, and the other methods have spin only where it found one. In a bond or a structure the slab's atoms are marked (s) and the layer's (l), and z is from the slab's highest atom under the layer alone. Atoms count as bonded within 1.22 times the sum of their covalent radii plus 0.1 Å, and hollows of different stacking aren't told apart. Wavenumbers are with the slab held still, so by the reduced mass the stretch of a bond to one of its atoms is too low, by up to about half where that atom is much the lighter. The layer is held still too, so the stretch of a heavy atom's bond to one of its light atoms can be several times too low. The layer's copies are spectators, and whatever the equation names is added to them. Every structure has that same count, which stay whole on the slab but are arranged anew, and its energy is taken against the layer alone, as its own search arranged it, which needn't be the lowest way. What is added can squeeze the spectators into the rest of a small cell, which can cost more than on a wide face at this coverage. Only a metal atom that is added, bare or in a complex, may bond to spectators, and not if one of its ligands is their like. Any other bond to one counts as another species, and so as another step. Whether such a layer would form, or last at a process's temperature, isn't tested here.", "the_layer_alone_in_rev-vdW-DF2": {"copies_by_their_bonds": {"H to 1 Nb and 1 Si": 12, "H to 1 Si": 3}}, "known_errors": ["Against 9 binding energies of H, O and small molecules on Ru, Rh and Ir, derived from measurements, the mean absolute error was 0.33 eV (29% of the mean size) in rev-vdW-DF2, 0.49 (43%) in r²SCAN+rVV10, 0.33 (29%) in optB88-vdW and 0.29 (25%) in RPBE. In rev-vdW-DF2, all of them were too strong. RPBE's error is mostly that of NH₃ and two alkanes, which it binds too weakly or not at all. In rev-vdW-DF2, 7 differences between them of over 0.2 eV (0.61 on average) were 25% off, and 100% had the right sign. So rev-vdW-DF2 missed our pass mark (0.2 eV and 25%, with differences under 50% off and 85% right in sign). Trends between faces are barely tested. No measured case had a halogen, a precursor or a large ligand, or was on Mo or a compound.", "In all 26 whole reactions that were checked against tabulated enthalpies (of metal halides, carbonyls and RuO₄), all four methods put the way from the gaseous precursor to the film too far uphill, by a mean 1.6 to 1.9 eV a molecule (47% to 57% of the mean size). Their spread doesn't show this error, and how it's shared among the steps is unknown.", "That check is of clean faces. Among spectators only two values were checked, water's binding among O on Ru and CO's barrier to burning among O on Rh (with 0.44 of a layer, against the measured 0.5), and the mean absolute error was 0.18 eV (20% of the mean size) in rev-vdW-DF2, 0.33 (37%) in r²SCAN+rVV10, 0.18 (21%) in optB88-vdW and 0.27 (30%) in RPBE. These are too few for a pass.", "A lower arrangement may exist. A fragment that is no step's reactant has seldom had such a start.", "Of 161 random states and tops on covered faces, a search twice as long from another seed found one lower by over 0.1 eV for 29 (18%), by 1.12 eV at most, and only a higher one for 25. It found one for 1 of the 2 that had none.", "In 14 random cases with no spin in the narrower cells, VASP's r²SCAN+rVV10 gave the saddles' heights over their two ends within 0.008 eV of this program's on average (1.0% of their mean size), and 0.04 eV at worst."], "search": "The learned potential PET-MAD relaxed 56 starts, and then 48 changes to the lowest. The starts brought the free molecule down onto the layer or into a hole in it, or took its poses from the clean face, so a lower form may lie behind a barrier. Some were set aside, as it broke up (4 starts). Another learned potential relaxed the lowest again. DFT relaxed 4 of the proposed structures.", "reaction": "NbI5(g) → NbI5*", "its_energy_eV": {"covered": {"rev-vdW-DF2": -2.38, "r²SCAN+rVV10": -2.18, "optB88-vdW": -2.31, "RPBE": -0.04, "range": "2.34 eV, 135% of their mean size (0.20 eV without RPBE)", "signs": "agree"}, "clean": {"rev-vdW-DF2": -3.54, "r²SCAN+rVV10": -3.62, "optB88-vdW": -3.32, "RPBE": -1.53}}, "rise_from_the_clean_face_eV": {"rev-vdW-DF2": 1.17, "r²SCAN+rVV10": 1.44, "optB88-vdW": 1.01, "RPBE": 1.49, "range": "0.48 eV, 38% of their mean size (0.43 eV without RPBE)", "signs": "agree"}, "in_rev-vdW-DF2": {"bonded": "Nb to 1 Nb and 2 Si; I to 1 Si; I to 2 Nb and 1 Si; I to 1 Nb (×2)", "bonded_on_the_clean_face": "Nb to 2 Nb and 4 Si; I to 1 Nb and 1 Si; I to 1 Nb; I to 1 Si (×2)", "bonds_to_the_slab_Å": {"Nb1–Si(s)": [2.56, 2.56], "Nb1–Nb(s)": [3.48], "I2–Si(s)": [3.04], "I3–Si(s)": [2.97], "I3–Nb(s)": [3.0, 3.03], "I4–Nb(s)": [2.92], "I5–Nb(s)": [3.02]}, "own_bonds_Å": {"Nb1–I2": 2.9, "Nb1–I3": 3.02, "Nb1–I4": 2.92, "Nb1–I5": 2.83, "Nb1–I6": 2.8}, "bader_charge_e": -0.62, "bader_charges_e": {"Nb1": 1.22, "I2": -0.37, "I3": -0.32, "I4": -0.36, "I5": -0.37, "I6": -0.43}, "work_function_eV": {"the_layer_alone": 4.55, "with_it": 5.22}, "wavenumbers_cm-1": "32 36 39 41 62 73 75 82 88 90 96 100 107 110 116 182 187 203", "to_the_nearest_spectators_Å": ["I5–H(l) 2.92", "I2–H(l) 3.05", "I3–H(l) 3.14"], "structure_Å": "Nb1 0.00 0.00 1.53; I2 -2.61 1.13 2.14; I3 -1.56 -2.58 1.43; I4 2.73 -0.91 2.04; I5 1.24 2.52 1.85; I6 -0.12 -0.42 4.29; Nb(s) -1.71 -1.23 -1.25; Si(s) -1.01 1.27 -0.45; Si(s) 0.71 -1.69 -0.26; Nb(s) -0.30 -4.11 -0.86; Nb(s) 3.13 -0.67 -0.84; Nb(s) 1.53 2.41 -1.15; H(l) 0.07 3.53 -0.63; H(l) -3.28 -0.37 -0.44; H(l) -4.63 -2.15 0.90"}, "doubts": ["Some of these results are doubtful; see the notes after them."], "notes_on_the_results": {"doubts": ["NbI5*, with the layer, moves an atom of the slab by about 1.35 Å, so it doesn't simply lie on the face as that was cut.", "In rev-vdW-DF2 3 of 6 starts of NbI5* on the clean face didn't stay as they were. The lowest of those became NbI3* + 2 I*, 0.77 eV below the given state, which may be short-lived.", "On PET-MAD 36 of 112 starts of NbI5* on the clean face broke up, so it may split as it lands. Its state is only the lowest that stayed whole."]}, "run_times": ["a search for a fragment's layers with the learned potential PET-MAD (123 atoms): 2,771 s on 16 vCPUs (AMD EPYC).", "anneals by molecular dynamics, and relaxations with a learned potential, and not DFT (102 atoms): 114 s on one shared H100.", "relaxations with a learned potential, and not DFT, 2 runs (102 to 108 atoms): 1 to 3 s each on one shared H100.", "rev-vdW-DF2 relaxation of a slab in our DFT code, 9 runs (102 to 108 atoms): 50 to 651 s each on 16 vCPUs (AMD EPYC, Intel Xeon).", "rev-vdW-DF2 single point on a slab in our DFT code, with a search for lower electronic states, 6 runs (102 to 108 atoms): 34 to 351 s each on 16 vCPUs (AMD EPYC, Intel Xeon).", "a search for a fragment's poses with the learned potential PET-MAD (93 atoms): 840 s on 16 vCPUs (AMD EPYC).", "a search for a fragment's poses among spectators with the learned potential PET-MAD (108 atoms): 1,170 s on 16 vCPUs (Intel Xeon).", "r²SCAN+rVV10 single point on a slab in our DFT code, with a search for lower electronic states, 3 runs (102 to 108 atoms): 170 to 494 s each on 16 vCPUs (AMD EPYC, Intel Xeon).", "optB88-vdW single point on a slab in our DFT code, with a search for lower electronic states, 3 runs (102 to 108 atoms): 49 to 176 s each on 16 vCPUs (AMD EPYC, Intel Xeon).", "RPBE single point on a slab in our DFT code, with a search for lower electronic states, 3 runs (102 to 108 atoms): 42 to 118 s each on 16 vCPUs (AMD EPYC, Intel Xeon).", "rev-vdW-DF2 force constants of an adsorbate by finite differences in our DFT code (108 atoms): 483 s on 16 vCPUs (AMD EPYC).", "rev-vdW-DF2 relaxation with a molecule's height held in our DFT code, with the learned potential PET-MAD choosing the steps, 2 runs (108 atoms): 223 to 341 s each on 16 vCPUs (AMD EPYC, Intel Xeon).", "rev-vdW-DF2 single point on a slab in our DFT code, with a search for lower electronic states (108 atoms): 310 s on 32 vCPUs (Intel Xeon).", "r²SCAN+rVV10 single point on a slab in our DFT code, with a search for lower electronic states (108 atoms): 384 s on 32 vCPUs (AMD EPYC).", "optB88-vdW single point on a slab in our DFT code, with a search for lower electronic states (108 atoms): 185 s on 32 vCPUs (AMD EPYC).", "RPBE single point on a slab in our DFT code, with a search for lower electronic states (108 atoms): 158 s on 32 vCPUs (AMD EPYC)."]}